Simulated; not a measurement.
{"material": "amorphous SiO₂/largely crystalline HfO₂ with an oxide layer of 75% Ho and 25% Ge", "family": "dipole layers between amorphous silica and largely crystalline hafnia", "design": {"dopant": "Ho", "codopant": "Ge", "share": 25}, "added_cations_1e14_per_cm2": {"Ge": 1.81, "Ho": 5.44}, "method": "Learned potentials made this structure. NEP89 quenched the two films, and PET-MAD relaxed them, and then, with every mass set to 25 u, melted the middle of the stack at 5000 K, held it at 3200 K for 4.5 ps, cooled it to 1400 K in 9 ps and then to 100 K, and relaxed it. r²SCAN in our DFT code at 500 eV (PAW, Γ point, dipole correction) then relaxed it for up to 12 steps, towards 0.12 eV/Å. Atoms tagged 0 stayed where the potentials put them, and those tagged 2 moved as one body. The undoped stacks' and crystalline oxides' values were calculated beforehand in our DFT code, with the same PAW files. A threshold shift is the vacuum step of a blank, which is the same stack with a layer of HfO₂, less this stack's. The learned potential is poor for open 4f shells, so it melted Y in place of Ho, and only the DFT relaxation tells the two apart. There Ho is trivalent, with its 4f electrons held in the core, so their levels are left out of the gap.", "check_against_measurements": "This method missed its check: for six elements, differences between mean shifts were 0.32 V off, where 0.25 was allowed and predicting no change gives 0.44. That supports a large change's direction, and not its size. The other quantities are unchecked. No measured shift was compared for Ge. No measured shift was compared for Ho.", "limits": "There is no silicon channel, gate metal or fixed charge, and the layer was put at the interface by hand. The potentials have no explicit long-range electrostatics. PET-MAD's energies favour large dipoles more than r²SCAN's do, so it probably exaggerates differences between layers. The slab's free faces can set its gap. The melt's height is fixed by an assumed volume for each oxide, which the added thickness mostly repeats.", "note": "This is one small glass. Its step scatters from glass to glass by 0.6 to 1.2 V, depending on the layer, so only the mean of many is a prediction. A state's shares are as our DFT code divides it among the atoms, and another division would give other shares.", "caution": "Some of these results are doubtful; see the notes after them.", "zero_of_the_shifts": "The blank only adds HfO₂ to HfO₂, which should shift nothing, yet its vacuum step lies 0.26 ± 0.05 V from that of the stack with no layer, for an unknown cause. So the zero of these shifts is unsure by about that much, and those from the blank were mostly more negative than the measured ones.", "threshold_shift_of_all_cells_V": {"mean": -0.332, "standard_error": 0.077, "cells": 127, "mean_from_the_stack_with_no_layer": -0.067}, "r2SCAN": {"vacuum_step_hafnia_less_silica_eV": -1.153, "slab_gap_eV": 3.865, "highest_filled_state_shares": {"O": 0.93, "Si": 0.0, "Hf": 0.05, "Ho": 0.01, "Ge": 0.0}, "lowest_empty_state_shares": {"O": 0.53, "Si": 0.01, "Hf": 0.23, "Ho": 0.2, "Ge": 0.04}, "threshold_shift_V": -0.637, "largest_force_left_eV_per_angstrom": 0.086, "dopants": {"Ge": {"effective_coordination_number": 3.88, "oxygen_bond_angstrom": 1.771, "share_of_its_oxygens_on_Si": 0.0, "share_of_its_oxygens_on_Hf": 0.88}, "Ho": {"effective_coordination_number": 5.05, "oxygen_bond_angstrom": 2.237, "share_of_its_oxygens_on_Si": 0.23, "share_of_its_oxygens_on_Hf": 0.81}}, "Si_O_Si_bridges": 44, "oxygens_on_one_Si": 8, "O_O_bonds": 0}, "structure_from_the_learned_potentials": {"cell_angstrom": [10.5, 10.5, 29.0], "elements": "O O Si O Si O Si O O O O Si O Si O O Si O O O O O O Si O O O O Si O O O Si Si Si O O Si O O Si O Si O O Si Si O O Si O Si Si O Si Si O O O O O O O O O O O Si O O Si Si Hf O O Hf O Hf Hf O O O O O O Hf O Hf O O O O O Hf Hf O Hf Hf O O Hf Hf O O Hf Hf Hf O O Hf O Hf O O O O O O Hf Hf O O O Hf O Hf O O O O O O O O O O O O Hf O O O Hf Hf O O O O Ho Ge Ho O O O O O Ho O Ho O Ho O O Ho Ge", "tags": "111000110001001010101111110011110111101001001100010100001011100110110101222222112212222211212222122111211211212111222212121211211121111121121121111111111111111111111", "positions_angstrom": [[9.149, 3.805, 11.31], [3.064, 5.766, 9.706], [0.42, 6.172, 10.56], [10.055, 2.446, 8.891], [4.059, 4.326, 5.941], [10.076, 6.903, 7.733], [3.094, 6.27, 11.227], [7.129, 7.18, 12.097], [9.13, 8.247, 5.854], [6.52, 6.773, 7.696], [8.006, 0.011, 5.786], [4.278, 8.738, 10.401], [5.602, 4.932, 5.875], [1.937, 6.441, 5.633], [0.991, 7.416, 9.695], [5.473, 0.71, 6.524], [4.405, 6.026, 13.65], [7.048, 4.171, 7.928], [8.424, 1.55, 12.385], [9.766, 10.467, 7.639], [9.178, 0.386, 10.127], [5.537, 7.952, 9.808], [3.657, 9.518, 9.131], [3.539, 0.626, 9.251], [5.099, 4.269, 9.555], [9.61, 6.597, 11.404], [3.003, 5.303, 5.095], [2.064, 6.485, 7.258], [8.516, 0.127, 11.594], [7.257, 3.785, 13.24], [2.727, 3.232, 9.616], [4.314, 5.648, 12.041], [3.913, 1.186, 6.368], [8.02, 6.75, 10.895], [6.688, 4.154, 9.539], [4.555, 9.751, 11.7], [1.534, 6.03, 11.805], [9.46, 9.825, 6.149], [6.998, 2.91, 10.558], [7.665, 1.368, 7.981], [1.809, 9.397, 5.891], [8.112, 7.826, 9.657], [6.841, 5.403, 6.873], [6.835, 9.361, 7.9], [9.045, 9.465, 12.568], [10.259, 3.371, 10.232], [6.793, 7.977, 8.755], [0.389, 10.054, 5.365], [3.007, 0.001, 5.658], [5.553, 0.559, 11.338], [3.948, 2.685, 5.649], [3.617, 4.418, 9.015], [1.074, 7.456, 8.094], [0.328, 6.162, 5.328], [9.141, 1.09, 8.655], [9.542, 6.713, 6.206], [3.084, 2.853, 12.256], [3.537, 4.511, 7.422], [4.98, 1.102, 9.901], [5.47, 1.525, 12.598], [0.298, 4.825, 9.702], [3.166, 1.264, 7.813], [1.465, 8.93, 7.453], [0.764, 2.618, 11.221], [3.17, 7.864, 11.135], [2.218, 7.992, 5.129], [1.595, 9.037, 14.569], [7.884, 3.03, 11.982], [8.254, 5.712, 6.093], [2.462, 0.872, 10.433], [6.946, 0.243, 7.03], [2.315, 2.405, 10.952], [9.868, 8.825, 23.467], [2.865, 2.328, 21.899], [8.114, 4.732, 23.894], [8.117, 0.917, 22.379], [9.863, 2.33, 21.896], [4.616, 0.917, 22.382], [4.198, 5.761, 18.224], [8.653, 0.566, 20.104], [2.865, 7.575, 21.882], [1.116, 9.969, 23.899], [6.523, 9.668, 18.678], [8.12, 9.974, 23.9], [9.867, 5.048, 22.08], [6.367, 8.826, 23.471], [6.365, 10.302, 22.09], [1.118, 6.163, 22.362], [8.02, 5.971, 20.252], [2.674, 4.896, 17.213], [4.613, 9.973, 23.905], [5.647, 4.592, 17.269], [9.872, 7.576, 21.88], [2.867, 3.581, 23.48], [6.366, 3.584, 23.475], [8.114, 2.288, 23.851], [2.607, 2.699, 19.8], [9.865, 3.582, 23.478], [9.868, 10.302, 22.084], [6.341, 2.19, 18.611], [3.656, 9.325, 14.099], [4.871, 2.589, 17.451], [4.618, 2.286, 23.856], [4.25, 3.862, 19.298], [4.204, 2.382, 13.817], [1.117, 0.916, 22.378], [9.917, 2.096, 19.675], [1.098, 6.378, 20.272], [1.116, 7.527, 23.838], [9.932, 5.374, 19.621], [1.117, 4.726, 23.896], [1.9, 8.416, 16.587], [5.401, 2.533, 15.499], [10.125, 1.047, 17.943], [6.366, 5.049, 22.074], [8.119, 7.533, 23.833], [6.362, 2.328, 21.895], [2.868, 5.046, 22.082], [2.364, 8.153, 19.923], [8.117, 6.166, 22.36], [8.72, 3.674, 19.503], [4.618, 4.73, 23.896], [0.696, 9.114, 19.73], [2.866, 8.824, 23.47], [1.204, 1.264, 20.289], [9.608, 9.698, 18.827], [1.112, 2.283, 23.852], [4.798, 0.372, 17.354], [2.643, 7.286, 18.162], [3.163, 0.821, 14.486], [6.368, 7.579, 21.881], [10.318, 8.891, 16.882], [10.084, 5.632, 17.596], [3.808, 8.591, 15.954], [3.29, 7.214, 13.736], [0.688, 3.434, 15.95], [4.62, 7.532, 23.833], [9.145, 7.126, 14.582], [9.165, 7.387, 16.613], [2.866, 10.3, 22.086], [7.515, 8.434, 16.115], [4.777, 6.256, 20.136], [4.617, 6.165, 22.361], [5.68, 9.053, 16.656], [8.627, 7.934, 18.591], [2.05, 10.078, 17.448], [4.173, 9.078, 19.727], [5.615, 9.505, 14.551], [1.368, 1.351, 16.551], [1.064, 4.98, 16.574], [7.421, 8.366, 13.778], [2.849, 2.172, 17.882], [0.839, 3.752, 19.576], [5.481, 7.296, 17.685], [0.981, 6.534, 15.662], [5.805, 6.492, 14.326], [6.38, 4.499, 15.089], [6.949, 10.29, 11.213], [6.524, 7.684, 19.636], [4.249, 4.516, 14.312], [6.531, 3.801, 19.955], [7.437, 5.432, 10.166], [4.377, 1.212, 20.219], [0.559, 7.396, 13.627], [5.009, 0.021, 19.102]]}, "structure_after_r2SCAN": {"cell_angstrom": [10.5, 10.5, 29.0], "elements": "O O Si O Si O Si O O O O Si O Si O O Si O O O O O O Si O O O O Si O O O Si Si Si O O Si O O Si O Si O O Si Si O O Si O Si Si O Si Si O O O O O O O O O O O Si O O Si Si Hf O O Hf O Hf Hf O O O O O O Hf O Hf O O O O O Hf Hf O Hf Hf O O Hf Hf O O Hf Hf Hf O O Hf O Hf O O O O O O Hf Hf O O O Hf O Hf O O O O O O O O O O O O Hf O O O Hf Hf O O O O Ho Ge Ho O O O O O Ho O Ho O Ho O O Ho Ge", "tags": "111000110001001010101111110011110111101001001100010100001011100110110101222222112212222211212222122111211211212111222212121211211121111121121121111111111111111111111", "positions_angstrom": [[9.19, 3.834, 11.274], [3.154, 5.8, 9.675], [0.483, 6.162, 10.556], [10.055, 2.446, 8.891], [4.059, 4.326, 5.941], [10.076, 6.903, 7.733], [3.184, 6.282, 11.199], [7.21, 7.206, 12.076], [9.13, 8.247, 5.854], [6.52, 6.773, 7.696], [8.006, 0.011, 5.786], [4.302, 8.757, 10.399], [5.602, 4.932, 5.875], [1.937, 6.441, 5.633], [1.038, 7.414, 9.692], [5.473, 0.71, 6.524], [4.582, 6.074, 13.6], [7.048, 4.171, 7.928], [8.469, 1.58, 12.356], [9.766, 10.467, 7.639], [9.232, 0.386, 10.11], [5.546, 7.951, 9.81], [3.668, 9.529, 9.136], [3.554, 0.637, 9.25], [5.117, 4.209, 9.558], [9.651, 6.57, 11.345], [3.003, 5.303, 5.095], [2.064, 6.485, 7.258], [8.56, 0.159, 11.567], [7.275, 3.824, 13.152], [2.738, 3.257, 9.64], [4.433, 5.688, 11.994], [3.913, 1.186, 6.368], [8.069, 6.745, 10.861], [6.707, 4.15, 9.53], [4.616, 9.777, 11.69], [1.627, 6.018, 11.785], [9.46, 9.825, 6.149], [7.062, 2.888, 10.506], [7.665, 1.368, 7.981], [1.809, 9.397, 5.891], [8.13, 7.82, 9.624], [6.841, 5.403, 6.873], [6.835, 9.361, 7.9], [9.121, 9.525, 12.531], [10.304, 3.376, 10.215], [6.793, 7.977, 8.755], [0.389, 10.054, 5.365], [3.007, 0.001, 5.658], [5.617, 0.581, 11.285], [3.948, 2.685, 5.649], [3.645, 4.415, 9.012], [1.074, 7.456, 8.094], [0.328, 6.162, 5.328], [9.141, 1.09, 8.655], [9.542, 6.713, 6.206], [3.122, 2.866, 12.288], [3.537, 4.511, 7.422], [5.012, 1.104, 9.858], [5.549, 1.563, 12.53], [0.386, 4.815, 9.692], [3.166, 1.264, 7.813], [1.465, 8.93, 7.453], [0.788, 2.616, 11.226], [3.199, 7.885, 11.143], [2.218, 7.992, 5.129], [1.896, 9.097, 14.538], [7.929, 3.047, 11.929], [8.254, 5.712, 6.093], [2.51, 0.894, 10.456], [6.946, 0.243, 7.03], [2.346, 2.425, 10.981], [10.247, 8.891, 23.346], [3.243, 2.393, 21.777], [8.492, 4.797, 23.773], [8.496, 0.983, 22.258], [10.241, 2.396, 21.774], [4.994, 0.983, 22.261], [4.559, 5.802, 18.155], [9.022, 0.63, 19.997], [3.243, 7.641, 21.761], [1.495, 10.035, 23.778], [6.908, 9.699, 18.57], [8.498, 10.04, 23.779], [10.245, 5.114, 21.958], [6.746, 8.892, 23.35], [6.744, 10.368, 21.969], [1.496, 6.229, 22.241], [8.368, 6.032, 20.139], [3.011, 4.93, 17.206], [4.992, 10.039, 23.784], [5.988, 4.636, 17.196], [10.25, 7.642, 21.758], [3.245, 3.647, 23.359], [6.744, 3.65, 23.354], [8.493, 2.354, 23.73], [2.945, 2.768, 19.688], [10.243, 3.648, 23.356], [10.246, 10.368, 21.962], [6.751, 2.266, 18.504], [3.95, 9.413, 14.047], [5.221, 2.609, 17.412], [4.996, 2.352, 23.734], [4.63, 3.88, 19.21], [4.37, 2.464, 13.789], [1.495, 0.982, 22.256], [10.277, 2.152, 19.547], [1.469, 6.453, 20.153], [1.495, 7.593, 23.717], [10.282, 5.428, 19.552], [1.495, 4.791, 23.774], [2.24, 8.466, 16.542], [5.61, 2.618, 15.423], [10.498, 1.089, 17.831], [6.745, 5.115, 21.953], [8.498, 7.599, 23.712], [6.74, 2.394, 21.774], [3.247, 5.112, 21.96], [2.698, 8.242, 19.816], [8.496, 6.232, 22.239], [9.073, 3.734, 19.417], [4.996, 4.796, 23.775], [1.013, 9.182, 19.655], [3.244, 8.89, 23.349], [1.571, 1.328, 20.176], [9.944, 9.754, 18.714], [1.49, 2.348, 23.731], [5.154, 0.409, 17.275], [3.016, 7.346, 18.09], [3.407, 0.881, 14.528], [6.747, 7.644, 21.76], [10.652, 8.926, 16.792], [10.44, 5.659, 17.523], [4.13, 8.648, 15.878], [3.475, 7.264, 13.701], [1.064, 3.443, 15.92], [4.998, 7.598, 23.712], [9.503, 7.169, 14.508], [9.499, 7.42, 16.538], [3.245, 10.366, 21.965], [7.83, 8.423, 16.032], [5.19, 6.264, 20.039], [4.995, 6.23, 22.24], [6.011, 9.081, 16.561], [8.982, 7.964, 18.497], [2.402, 10.092, 17.462], [4.577, 9.09, 19.657], [5.925, 9.543, 14.46], [1.753, 1.348, 16.452], [1.414, 4.992, 16.546], [7.715, 8.338, 13.74], [3.185, 2.205, 17.788], [1.192, 3.817, 19.47], [5.818, 7.338, 17.599], [1.356, 6.546, 15.626], [5.973, 6.532, 14.295], [6.562, 4.566, 15.033], [7.006, 10.32, 11.144], [6.889, 7.714, 19.528], [4.408, 4.577, 14.269], [6.899, 3.873, 19.856], [7.432, 5.436, 10.159], [4.763, 1.254, 20.098], [0.966, 7.383, 13.649], [5.389, 0.031, 19.021]]}, "notes_on_the_results": {"known_limit": "Where our DFT code holds a lanthanide's 4f shell in the core, it uses pslibrary's PAW files with an added f projector. That projector was set by agreement with VASP, so a repeat in VASP isn't wholly independent. "}, "run_times": ["melt and quench of 2 cells with the learned potential PET-MAD, 64 runs (165 atoms): 2,125 to 6,753 s each on 4 vCPUs (AMD EPYC, Intel Xeon).", "r²SCAN relaxation in our DFT code, 128 runs (165 atoms): 125 to 867 s each on 16 vCPUs (AMD EPYC, Intel Xeon).", "HSE06 single point in our DFT code, 4 runs (165 atoms): 452 to 1,089 s each on 16 vCPUs (AMD EPYC, Intel Xeon)."]}